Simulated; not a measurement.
{"formula": "BaPtP", "space_group": "P2_13", "property": "surface energy and work function", "of": {"face": "(1 1 1)", "terminations": ["P, with 3 Pt at 0.37 Å beneath it as cut", "Ba, with Pt at 0.51 Å beneath it as cut"]}, "method": {"name": "r²SCAN on a slab", "program": "dft", "known_error": "In our r²SCAN tests, work functions were 0.2 eV too low on average and up to 0.7 (37 faces of 16 crystals), and five elements' mean surface energies within 21% of measurement; compounds' are untested."}, "notes": ["The surface stress is rough: in our test on one face of a metal, it went from 0.8 to 1.9 N/m with the mesh and the thickness.", "The cut breaks 8.0 Ba–P (3.29 Å) and 4.0 Pt–P (2.37 Å) bonds per nm², for the two new faces together.", "The slab's two sides differ, so its energy and stress are their means, and any pair of numbers is in the order of the terminations.", "The slab is bare and stoichiometric. A learned potential (PET-OMat) chose its cut and starting positions, from which r²SCAN relaxed it, with its middle held. A reconstruction may have been missed, and no other thickness was tried.", "The values leave out spin–orbit coupling."], "caution": "The crystal's structure or ground state is in some doubt; see the notes after the results.", "structure": {"cell": {"a": 6.57}, "sites": [["Ba", "4a", 0.1117, 0.1117, 0.1117], ["Pt", "4a", 0.4002, 0.4002, 0.4002], ["P", "4a", 0.8344, 0.8344, 0.8344]], "relaxed_in": "r²SCAN", "starting_structure": "a calculated one from the Materials Project", "slab": {"atoms": 36, "thickness_A": 11.4, "surface_cell": {"a": 9.29, "b": 9.29, "gamma": 60.0}}}, "values": {"mean_surface_energy_J_per_m2": 0.82, "work_function_eV": [3.57, 2.75], "mean_tensile_surface_stress_averaged_over_directions_N_per_m": 0.5, "outer_atoms_move_out_from_slab_middle_A": [{"P": 0.35}, {"Ba": -0.06}]}, "ground_state": {"method": "r²SCAN", "program": "dft", "energy_above_hull_meV_per_atom": 0, "magnetic_order": "none"}, "notes_on_the_results": {"notes": ["Another cut of this face gives 0.86 J/m², as the mean of its two sides.", "The remaining notes are on the crystal's structure and ground state.", "Learned potentials relaxed some other structures of this formula and put them higher, and DFT didn't calculate them, so one may still be lower."]}, "run_times": {"this_property": ["The learned potential PET-OMat, first guess at the structure, which DFT may not use (12 atoms): 7 s on 4 vCPUs (Intel Xeon).", "The learned potential PET-OMat, screening and relaxations of candidate slabs, 3 runs (at most 112 atoms): from 34 s (1 face) to 2.8 min (9 faces) on 16 vCPUs, summing to 4.5 min.", "r²SCAN relaxation in a fixed cell, 5 runs (cell with vacuum): from 28 s (36 atoms, 16 k-points, 6 steps) to 3.4 min (72 atoms, 12 k-points, 5 steps) on 16 vCPUs (AMD EPYC), summing to 7.2 min.", "r²SCAN single point, 8 runs: from 33 s (36 atoms, 36 k-points, cell with vacuum) to 4.4 min (72 atoms, 24 k-points, cell with vacuum) on 16 vCPUs (AMD EPYC), summing to 11 min.", "r²SCAN single point (12 atoms, 648 k-points): 93 s on 4 vCPUs (AMD EPYC).", "Together these used 6.3 vCPU-hours.", "These runs were for 5 cuts of its faces together."]}}